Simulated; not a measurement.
{"formula": "CoSi2", "space_group": "Fm-3m", "property": "relaxed structure and ground state", "method": {"name": "HSEsol", "program": "dft", "in_general": "The crystal is relaxed with density functional theory in a plane-wave PAW code, using HSEsol, a hybrid of PBEsol with a quarter of exact exchange at short range, with spin. DFT starts from a learned potential's guess (PET-MAD or PET-OMat) where that lies near the starting structure, and from the starting structure too where the guess goes far. A few collinear magnetic orders are tried wherever a moment survives, and the relaxation keeps the starting symmetry unless such an order lowers it. All this is at 0 K, for perfectly ordered crystals, without zero-point energy, spin–orbit coupling, a Hubbard U or long-range dispersion forces. Here r²SCAN relaxes each crystal first and searches its magnetic orders. HSEsol then relaxes it again on a coarser k-mesh, and its energy is corrected to the usual mesh by the change that r²SCAN shows between the two. In HSE06, where we tested it, that leaves an error of about 2 meV per atom in an insulator, and up to 20 in a metal. Where both functionals give a crystal no moments and a gap of over 0.15 eV, and r²SCAN shows that the coarser mesh displaces its structure, that is corrected in the same way.", "caveats": ["The hcp Co that was compared keeps the crystal's symmetry. In our tests in HSE06, a state of its d orbitals with lower symmetry lay up to 0.11 eV per atom below that, though still above fcc Co.", "HSEsol keeps HSE06's screening length, which HSE06's authors chose partly by its agreement with 13 solids' measured band gaps."]}, "notes": ["HSEsol began from r²SCAN's result, and ran on a coarser k-mesh. Its energy is corrected to the usual mesh by the change that r²SCAN shows between the two, which in a metal leaves it uncertain by 5 to 20 meV per atom.", "The hcp Co that was compared keeps the crystal's symmetry. In our tests in HSE06, a state of its d orbitals with lower symmetry lay up to 0.11 eV per atom below that, though still above fcc Co."], "values": {"volume_Å3_per_atom": 12.17, "density_g_per_cm3": 5.23, "formation_energy_eV_per_atom": -0.379, "band_gap_eV": 0.0, "magnetic_order": "none"}, "structure": {"cell": {"a": 5.266}, "sites": [["Co", "4a", 0, 0, 0], ["Si", "8c", 0.25, 0.25, 0.25]], "relaxed_in": "HSEsol", "starting_structure": "a measured one from the Crystallography Open Database", "before_relaxation": {"space_group": "Fm-3m", "cell": {"a": 5.365}, "sites": [["Co", "4a", 0, 0, 0], ["Si", "8c", 0.25, 0.25, 0.25]]}}, "measured": ["Measured at an unlisted temperature: a = 5.365 Å (Comptes Rendus Hebdomadaires des Seances de l'Academie des Sciences 231, 626, 1950; COD 1008148). The relaxed volume is 5.4% smaller."], "notes_on_the_results": {"notes": ["Relaxed CoSi₂: space group Fm-3m, 3 atoms in the primitive cell, 12.17 Å³ per atom, 5.23 g/cm³", "Neighbours: Co has 8 Si at 2.28 Å [cube]. Si has 4 Co at 2.28 Å and 6 Si at 2.63 Å. The shortest Co–Co distance is 3.72 Å.", "Formation energy: −0.379 eV per atom, from ferromagnetic fcc Co (space group Fm-3m; HSEsol puts this form 172 meV per atom lower than hcp Co) and Si (space group Fd-3m).", "Magnetism: no moments. No lower state with moments came from a search in r²SCAN, or from a start with high spins in HSEsol.", "r²SCAN had relaxed the crystal to 12.51 Å³ per atom.", "Band gap (HSEsol): none, so it is a metal."]}, "run_times": {"this_calculation": ["r²SCAN single point, 6 runs (3 atoms): from 1 s (8×8×8 k-mesh) to 8 s (6×6×6 k-mesh, spin-polarised) on 4 vCPUs, summing to 22 s.", "r²SCAN relaxation, 2 runs (3 atoms): 9 s (18×18×18 k-mesh, 3 steps) and 13 s (1,024 k-points, 4 steps) on 4 vCPUs.", "HSEsol single point, 3 runs (3 atoms, 8×8×8 k-mesh): from 15 s (spin-polarised) to 31 s on 16 vCPUs, summing to 63 s.", "HSEsol relaxation (3 atoms, 8×8×8 k-mesh, 5 steps): 30 s on 16 vCPUs (AMD EPYC).", "Together these used 28 vCPU-minutes."]}}